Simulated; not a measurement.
{"formula": "Zr3In", "space_group": "I4/mmm", "property": "electric field gradients and quadrupole couplings", "method": {"name": "r²SCAN", "program": "dft", "known_error": "In our tests on 74 crystals, 83 quadrupole couplings of various elements lay typically 10% from the measured ones, and within 25% four times in five, though small ones can be far off."}, "notes": ["The gradients are for atoms at rest. Vzz is the tensor's principal value of largest size. A coupling is the size of eQVzz/h, for the isotope's tabulated quadrupole moment Q (Stone, IAEA, INDC(NDS)-0833, 2021). A site's number counts its element's sites in the structure's order.", "Spin–orbit coupling is left out, which can move the gradients at and beside In. In our tests it moved some heavy elements' by next to nothing, and Bi's in Bi₂Se₃ by over half."], "caution": "Some of these results are doubtful; see the notes after them.", "structure": {"cell": {"a": 4.371, "c": 9.434}, "sites": [["Zr", "2a", 0, 0, 0], ["Zr", "4d", 0, 0.5, 0.25], ["In", "2b", 0, 0, 0.5]], "relaxed_in": "r²SCAN", "starting_structure": "a calculated one from the Alexandria database"}, "values": {"sites": {"Zr1": {"Vzz_1e21_V_per_m2": -7.78, "asymmetry": 0.0, "isotope": "91Zr", "quadrupole_coupling_size_MHz": 33.1, "highest_NQR_line_MHz": 9.93}, "Zr2": {"Vzz_1e21_V_per_m2": 0.44, "asymmetry": 0.0, "isotope": "91Zr", "quadrupole_coupling_size_MHz": 1.86, "highest_NQR_line_MHz": 0.558}, "In": {"Vzz_1e21_V_per_m2": 2.86, "asymmetry": 0.0, "Vzz_axis": "along c", "isotope": "115In", "quadrupole_coupling_size_MHz": 53.4, "highest_NQR_line_MHz": 8.91}}}, "ground_state": {"method": "r²SCAN", "program": "dft", "energy_above_hull_meV_per_atom": 23, "magnetic_order": "none"}, "notes_on_the_results": {"notes": ["By Löwdin's projections, In's p orbital along the axis of Vzz holds 0.88 electrons, and the two across it 0.90 each on average. These counts move charge from anions to cations, so they compare only between sites with like neighbours, and to about 0.03 electron. In our tests an imbalance of under 0.2 electron followed the gradient poorly.", "At Zr1 and Zr2, a coarser mesh of k-points may change the gradient by up to a quarter, or by 0.04 × 10²¹ V/m² where it is small.", "The remaining notes are on the crystal's structure and ground state.", "The crystal lies 23 meV per atom above another structure of this formula, a measured one (COD 1539279) in space group Pm-3m."]}, "run_times": {"this_property": ["r²SCAN single point with electric field gradients (4 atoms, 11,664 k-points): 20 s on 16 vCPUs (Intel Xeon).", "r²SCAN single point with electric field gradients (4 atoms, 4,500 k-points): 34 s on 4 vCPUs (Intel Xeon).", "r²SCAN single point (4 atoms, 3,087 k-points): 30 s on 4 vCPUs (Intel Xeon).", "Together these used 9.6 vCPU-minutes."]}}